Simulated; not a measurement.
{"formula": "Bi2TaO5F", "space_group": "Pca2_1", "property": "band gap under pressure", "method": {"name": "r²SCAN, from cells of slightly less and more volume with the shape and atoms relaxed, at 0 K", "program": "dft", "known_error": "In our tests of r²SCAN on nine mostly stiff crystals without moments, the gap's dE/d ln V was on average 1.0 eV from the measured one and its dE/dP 7 meV per GPa, though a soft crystal's error per GPa can be many times that."}, "notes": ["The slopes leave out spin–orbit coupling, which can change them.", "The remaining notes are on the crystal's structure and ground state.", "With spin–orbit coupling a gap in r²SCAN is usually too narrow, so it needn't be nearer the real one than the gap without."], "caution": "Some of these results are doubtful; see the notes after them.", "structure": {"cell": {"a": 5.419, "b": 16.656, "c": 5.422}, "sites": [["Bi", "4a", 0.0014, 0.0759, 0], ["Bi", "4a", 0.0253, 0.577, 0.4605], ["Ta", "4a", 0.0077, 0.7506, 0.006], ["O", "4a", 0.0737, 0.6408, 0.0214], ["O", "4a", 0.2186, 0.7833, 0.2896], ["O", "4a", 0.2207, 0.2487, 0.2289], ["O", "4a", 0.2402, 0.5007, 0.7285], ["O", "4a", 0.2487, 0.9964, 0.7543], ["F", "4a", 0.0479, 0.1203, 0.5054]], "relaxed_in": "r²SCAN", "starting_structure": "a guess, made by putting other elements into another crystal's structure, and relaxing or resizing it with learned potentials"}, "values": {"gap_slope_with_pressure_meV_per_GPa": null, "gap_slope_with_log_volume_eV": null, "least_direct_gap_slope_with_log_volume_eV": null, "hydrostatic_bulk_modulus_GPa": null}, "ground_state": {"method": "r²SCAN", "program": "dft", "energy_above_hull_meV_per_atom": 0, "band_gap_eV": 3.04, "band_gap_with_spin_orbit_eV": 2.48, "magnetic_order": "none"}, "notes_on_the_results": {"notes": ["Under pressure the structure rearranges, with atoms moving by up to 0.14 Å, so the numbers that follow may be far off, and don't count as results. With 2% less and more volume (steps of 0.02 in ln V), and the shape and atoms relaxed, the pressure changes by +1.52 and −1.38 GPa, which is a bulk modulus of 72.6 GPa. Each 1% of volume changes a by 0.21%, b by 0.47% and c by 0.31%. The r²SCAN gap changes by +175 meV when squeezed and by −176 meV when stretched, so dE/d ln V is −8.77 eV and dE/dP is 120.9 meV per GPa. The least direct gap changes by +175 meV when squeezed and by −174 meV when stretched, so its dE/d ln V is −8.73 eV and its dE/dP is 120.3 meV per GPa.", "Its elastic constants didn't settle whether the structure is mechanically stable, and these results are for it with its symmetry kept.", "The remaining notes are on the crystal's structure and ground state.", "The ground state's band edges weren't searched for again with spin–orbit coupling, so its gap with that may be too wide.", "Without spin–orbit coupling, a wide gap in r²SCAN of an oxide of Bi is typically within about 10% of the measured edge of absorption."]}, "run_times": {"this_property": ["r²SCAN relaxation in a fixed cell, 6 runs (36 atoms, 100 k-points): from 60 s (7 steps) to 4.2 min (8 steps) on 16 vCPUs, summing to 15 min.", "r²SCAN single point with band energies, 3 runs (36 atoms, 18 k-points, bands at 32 k-points): 33 to 36 s each on 16 vCPUs (Intel Xeon), summing to 1.7 min.", "Together these used 4.5 vCPU-hours."]}}